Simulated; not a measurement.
{"material": "amorphous SiO₂/largely crystalline HfO₂ with an oxide layer of 75% Ga and 25% Eu", "family": "dipole layers between amorphous silica and largely crystalline hafnia", "design": {"dopant": "Eu", "codopant": "Ga", "share": 75}, "added_cations_1e14_per_cm2": {"Eu": 1.81, "Ga": 5.44}, "method": "Learned potentials made this structure. NEP89 quenched the two films, and PET-MAD relaxed them, and then, with every mass set to 25 u, melted the middle of the stack at 5000 K, held it at 3200 K for 4.5 ps, cooled it to 1400 K in 9 ps and then to 100 K, and relaxed it. r²SCAN in VASP at 420 eV (PAW, Γ point, dipole correction) then relaxed it for up to 12 steps, towards 0.12 eV/Å. Atoms tagged 0 stayed where the potentials put them, and those tagged 2 moved as one body. A threshold shift is the vacuum step of a blank, which is the same stack with a layer of HfO₂, less this stack's. The learned potential is poor for open 4f shells, so it melted Y in place of Eu, and only the DFT relaxation tells the two apart. There Eu is trivalent, with its 4f electrons held in the core, so their levels are left out of the gap. Our DFT code has no PAW file of Eu, Gd or Yb with 4f in the core, so VASP calculated these cells. The undoped ones are our DFT code's.", "check_against_measurements": "This method missed its check: for six elements, differences between mean shifts were 0.32 V off, where 0.25 was allowed and predicting no change gives 0.44. That supports a large change's direction, and not its size. The other quantities are unchecked. No measured shift was compared for Eu. No measured shift was compared for Ga.", "limits": "There is no silicon channel, gate metal or fixed charge, and the layer was put at the interface by hand. The potentials have no explicit long-range electrostatics. PET-MAD's energies favour large dipoles more than r²SCAN's do, so it probably exaggerates differences between layers. The slab's free faces can set its gap. The melt's height is fixed by an assumed volume for each oxide, which the added thickness mostly repeats.", "note": "This is one small glass. Its step scatters from glass to glass by 0.6 to 1.2 V, depending on the layer, so only the mean of many is a prediction. A state's shares are of its weight inside VASP's PAW spheres, and another division would give other shares.", "zero_of_the_shifts": "The blank only adds HfO₂ to HfO₂, which should shift nothing, yet its vacuum step lies 0.26 ± 0.05 V from that of the stack with no layer, for an unknown cause. So the zero of these shifts is unsure by about that much, and those from the blank were mostly more negative than the measured ones. This layer's mean shift is negative from the blank and positive from the stack with no layer, so the calculation doesn't show which way it moves a threshold.", "threshold_shift_of_all_cells_V": {"mean": -0.096, "standard_error": 0.076, "cells": 128, "mean_from_the_stack_with_no_layer": 0.169}, "r2SCAN": {"vacuum_step_hafnia_less_silica_eV": -2.101, "slab_gap_eV": 3.625, "highest_filled_state_shares": {"Si": 0.0, "O": 0.95, "Hf": 0.0, "Ga": 0.01, "Eu": 0.04}, "lowest_empty_state_shares": {"Si": 0.02, "O": 0.37, "Hf": 0.23, "Ga": 0.38, "Eu": 0.01}, "threshold_shift_V": 0.079, "largest_force_left_eV_per_angstrom": 0.168, "dopants": {"Eu": {"effective_coordination_number": 4.32, "oxygen_bond_angstrom": 2.249, "share_of_its_oxygens_on_Si": 0.71, "share_of_its_oxygens_on_Hf": 0.14}, "Ga": {"effective_coordination_number": 3.79, "oxygen_bond_angstrom": 1.854, "share_of_its_oxygens_on_Si": 0.5, "share_of_its_oxygens_on_Hf": 0.45}}, "Si_O_Si_bridges": 40, "oxygens_on_one_Si": 16, "O_O_bonds": 0}, "structure_from_the_learned_potentials": {"cell_angstrom": [10.5, 10.5, 29.0], "elements": "Si O Si O Si O Si Si O O O Si O Si O O O Si O O O O Si O Si O O O O Si O O O O O O Si Si Si Si Si O O O O O Si O O O O O O O O O Si O O O Si Si O O O Si O Si O O Si Si O O Hf Hf O O Hf O Hf O O O O Hf Hf O Hf O Hf O O Hf O O O O O Hf O Hf O O O O Hf O O O O Hf O O Hf O O Hf Hf O O Hf O Hf Hf O Hf O O O Hf O O O Hf O O O O O O Hf Hf O Ga O O Eu O O O O Eu Ga O O Ga Ga O Ga O O Ga O", "tags": "01010000111111011111110110011001001011101000011110000010000101001101001012122112212112211222111221112121111122121111221112221212122122122212122211111111111111111111", "positions_angstrom": [[3.743, 9.258, 7.458], [4.816, 4.025, 11.095], [0.996, 9.025, 6.616], [4.524, 9.576, 11.767], [5.669, 6.847, 7.624], [3.729, 0.395, 7.671], [1.188, 6.043, 6.297], [9.689, 3.949, 6.066], [7.08, 8.974, 13.13], [9.959, 7.026, 12.527], [9.071, 4.083, 12.621], [8.756, 1.158, 9.553], [1.216, 7.764, 10.59], [1.38, 4.184, 11.06], [6.398, 7.084, 9.049], [7.524, 6.105, 13.624], [4.738, 5.674, 13.328], [1.576, 8.727, 14.613], [0.163, 4.579, 10.087], [8.592, 10.333, 10.4], [6.505, 3.784, 13.004], [0.802, 2.981, 11.968], [3.985, 4.706, 6.418], [0.455, 9.798, 14.277], [3.334, 0.178, 11.527], [5.349, 4.508, 5.492], [6.988, 3.467, 7.326], [9.037, 2.373, 10.603], [4.093, 1.441, 10.834], [10.188, 5.199, 8.731], [9.614, 4.097, 7.693], [9.446, 1.501, 13.108], [8.946, 6.193, 9.016], [3.477, 3.138, 6.657], [1.674, 5.547, 11.89], [4.702, 2.614, 8.738], [4.939, 4.171, 12.728], [7.656, 4.812, 12.55], [4.042, 2.929, 10.196], [4.295, 1.884, 7.354], [9.696, 2.671, 12.08], [2.595, 9.152, 6.309], [4.532, 5.652, 7.669], [8.241, 4.316, 5.36], [0.747, 9.041, 8.227], [2.546, 3.562, 10.114], [1.004, 7.044, 12.067], [7.831, 7.79, 10.949], [0.893, 7.8, 15.876], [8.18, 1.117, 6.322], [0.695, 7.567, 5.95], [9.844, 1.242, 8.331], [0.072, 10.287, 6.128], [0.232, 5.026, 5.479], [2.104, 10.187, 10.547], [2.716, 5.594, 5.893], [6.854, 4.629, 6.175], [5.634, 1.477, 6.542], [7.288, 1.22, 8.733], [3.966, 3.075, 13.375], [9.772, 1.103, 6.68], [8.246, 9.676, 16.519], [5.046, 8.304, 7.121], [3.22, 8.6, 8.851], [7.394, 5.309, 11.004], [7.672, 6.527, 9.965], [6.85, 6.189, 6.684], [1.759, 8.902, 9.57], [0.929, 5.877, 7.908], [10.278, 2.436, 5.882], [3.792, 1.605, 14.064], [7.044, 1.832, 7.237], [9.553, 8.392, 19.956], [3.082, 2.972, 21.627], [5.458, 1.21, 18.263], [1.834, 6.464, 23.214], [5.937, 4.718, 23.637], [7.012, 6.356, 17.656], [2.907, 9.935, 19.462], [0.687, 4.715, 23.64], [1.834, 2.966, 23.213], [4.25, 2.892, 17.997], [8.332, 2.965, 21.628], [6.905, 1.049, 19.679], [9.51, 2.988, 18.17], [9.746, 8.214, 22.109], [7.084, 2.966, 23.214], [3.043, 9.117, 15.063], [2.877, 3.022, 19.504], [0.69, 8.215, 23.634], [4.496, 8.218, 22.109], [5.611, 9.968, 21.824], [4.214, 4.695, 19.936], [5.568, 4.564, 17.92], [2.029, 4.612, 15.335], [0.689, 1.216, 23.636], [8.331, 6.469, 21.627], [9.474, 1.092, 19.868], [1.497, 6.338, 17.869], [5.481, 8.098, 17.856], [3.13, 4.72, 23.586], [7.977, 6.429, 19.584], [0.36, 6.463, 21.824], [4.251, 1.188, 19.929], [4.23, 8.182, 19.889], [1.755, 8.149, 19.674], [8.137, 9.897, 19.536], [6.893, 9.898, 17.477], [0.362, 2.966, 21.823], [3.08, 9.966, 21.626], [9.9, 5.235, 16.255], [9.747, 4.714, 22.11], [1.668, 4.705, 19.787], [6.912, 8.202, 19.454], [0.302, 1.284, 18.151], [0.314, 1.69, 16.059], [8.381, 1.22, 23.585], [1.833, 9.965, 23.211], [0.426, 8.216, 18.219], [1.748, 1.287, 19.616], [1.419, 9.978, 17.97], [9.747, 1.217, 22.11], [5.938, 1.216, 23.639], [7.082, 6.467, 23.212], [8.031, 2.895, 19.494], [3.131, 8.216, 23.584], [2.975, 6.402, 19.492], [3.13, 1.218, 23.579], [4.376, 9.908, 17.982], [8.378, 4.718, 23.582], [4.496, 4.718, 22.11], [9.413, 4.743, 20.012], [8.382, 8.217, 23.586], [8.33, 9.968, 21.628], [0.156, 4.708, 18.408], [5.61, 2.967, 21.825], [3.081, 6.467, 21.627], [5.939, 8.219, 23.636], [1.507, 3.102, 17.829], [0.358, 9.965, 21.824], [6.928, 4.69, 19.581], [4.498, 1.216, 22.108], [7.084, 9.967, 23.215], [5.61, 6.468, 21.822], [1.11, 5.996, 15.895], [9.384, 9.894, 17.778], [2.866, 0.71, 12.99], [6.725, 9.658, 11.114], [5.157, 0.796, 14.303], [4.373, 6.396, 17.99], [3.048, 1.801, 15.469], [9.5, 6.604, 18.262], [4.933, 9.229, 14.085], [8.549, 6.449, 16.565], [8.479, 8.168, 15.994], [8.396, 0.307, 15.454], [9.982, 0.762, 14.643], [5.702, 6.074, 14.832], [1.809, 7.744, 13.291], [8.301, 7.668, 12.814], [6.744, 2.79, 17.897], [5.559, 7.719, 15.743], [1.741, 2.926, 15.894], [5.758, 4.722, 16.002]]}, "structure_after_r2SCAN": {"cell_angstrom": [10.5, 10.5, 29.0], "elements": "Si O Si O Si O Si Si O O O Si O Si O O O Si O O O O Si O Si O O O O Si O O O O O O Si Si Si Si Si O O O O O Si O O O O O O O O O Si O O O Si Si O O O Si O Si O O Si Si O O Hf Hf O O Hf O Hf O O O O Hf Hf O Hf O Hf O O Hf O O O O O Hf O Hf O O O O Hf O O O O Hf O O Hf O O Hf Hf O O Hf O Hf Hf O Hf O O O Hf O O O Hf O O O O O O Hf Hf O Ga O O Eu O O O O Eu Ga O O Ga Ga O Ga O O Ga O", "tags": "01010000111111011111110110011001001011101000011110000010000101001101001012122112212112211222111221112121111122121111221112221212122122122212122211111111111111111111", "positions_angstrom": [[3.743, 9.258, 7.458], [4.771, 3.879, 11.047], [0.996, 9.025, 6.616], [4.497, 9.378, 11.512], [5.669, 6.847, 7.624], [3.729, 0.395, 7.671], [1.188, 6.043, 6.297], [9.689, 3.949, 6.066], [7.029, 8.694, 13.189], [10.073, 6.882, 12.577], [9.142, 3.97, 12.58], [8.747, 1.118, 9.518], [1.212, 7.596, 10.488], [1.37, 4.065, 10.997], [6.398, 7.084, 9.049], [7.59, 5.83, 13.643], [4.747, 5.406, 13.218], [1.527, 8.464, 14.448], [0.143, 4.556, 10.088], [8.658, 10.276, 10.344], [6.579, 3.546, 12.832], [0.816, 2.831, 11.887], [3.985, 4.706, 6.418], [0.321, 9.403, 14.006], [3.317, -0.002, 11.392], [5.349, 4.508, 5.492], [6.988, 3.467, 7.326], [8.989, 2.357, 10.542], [3.993, 1.319, 10.748], [10.188, 5.199, 8.731], [9.614, 4.097, 7.693], [9.394, 1.33, 12.929], [8.946, 6.193, 9.016], [3.477, 3.138, 6.657], [1.734, 5.392, 11.851], [4.702, 2.614, 8.738], [4.994, 3.904, 12.651], [7.698, 4.631, 12.45], [3.977, 2.817, 10.151], [4.295, 1.884, 7.354], [9.706, 2.558, 11.988], [2.595, 9.152, 6.309], [4.532, 5.652, 7.669], [8.241, 4.316, 5.36], [0.747, 9.041, 8.227], [2.497, 3.456, 10.015], [1.071, 6.893, 11.966], [7.916, 7.699, 11.024], [0.856, 7.361, 15.555], [8.18, 1.117, 6.322], [0.695, 7.567, 5.95], [9.844, 1.242, 8.331], [0.072, 10.287, 6.128], [0.232, 5.026, 5.479], [1.99, 10.069, 10.545], [2.716, 5.594, 5.893], [6.854, 4.629, 6.175], [5.634, 1.477, 6.542], [7.288, 1.22, 8.733], [4.15, 2.703, 13.287], [9.772, 1.103, 6.68], [8.311, 9.149, 16.081], [5.046, 8.304, 7.121], [3.22, 8.6, 8.851], [7.405, 5.238, 10.962], [7.675, 6.512, 9.967], [6.85, 6.189, 6.684], [1.732, 8.807, 9.535], [0.929, 5.877, 7.908], [10.278, 2.436, 5.882], [3.963, 1.228, 13.945], [7.044, 1.832, 7.237], [9.664, 7.835, 19.511], [3.199, 2.443, 21.15], [5.56, 0.713, 17.823], [1.95, 5.935, 22.737], [6.054, 4.19, 23.16], [7.131, 5.947, 17.212], [3.005, 9.438, 19.013], [0.804, 4.186, 23.163], [1.951, 2.438, 22.736], [4.384, 2.404, 17.616], [8.448, 2.437, 21.151], [7.035, 0.52, 19.203], [9.634, 2.488, 17.756], [9.862, 7.685, 21.632], [7.2, 2.438, 22.737], [2.89, 8.951, 15.084], [2.993, 2.529, 19.068], [0.806, 7.686, 23.157], [4.613, 7.69, 21.632], [5.728, 9.439, 21.347], [4.336, 4.173, 19.507], [5.671, 4.05, 17.567], [2.095, 4.169, 14.87], [0.806, 0.688, 23.16], [8.448, 5.941, 21.15], [9.599, 0.546, 19.396], [1.614, 5.822, 17.417], [5.57, 7.614, 17.571], [3.247, 4.191, 23.109], [8.136, 5.941, 19.108], [0.476, 5.934, 21.347], [4.373, 0.68, 19.49], [4.354, 7.677, 19.442], [1.898, 7.626, 19.215], [8.245, 9.363, 19.076], [7.009, 9.293, 17.114], [0.478, 2.438, 21.346], [3.197, 9.437, 21.149], [9.987, 4.717, 15.801], [9.863, 4.186, 21.634], [1.786, 4.215, 19.347], [7.04, 7.679, 19.121], [0.437, 0.791, 17.746], [0.445, 1.25, 15.701], [8.498, 0.691, 23.108], [1.949, 9.436, 22.734], [0.526, 7.698, 17.795], [1.882, 0.798, 19.178], [1.48, 9.481, 17.597], [9.863, 0.688, 21.633], [6.055, 0.688, 23.162], [7.199, 5.939, 22.736], [8.138, 2.37, 19.025], [3.248, 7.688, 23.107], [3.063, 5.882, 19.04], [3.247, 0.69, 23.102], [4.484, 9.427, 17.589], [8.494, 4.189, 23.105], [4.613, 4.189, 21.633], [9.554, 4.276, 19.548], [8.498, 7.688, 23.109], [8.447, 9.439, 21.151], [0.27, 4.212, 17.956], [5.727, 2.438, 21.348], [3.198, 5.938, 21.15], [6.056, 7.691, 23.159], [1.616, 2.633, 17.44], [0.474, 9.437, 21.347], [7.085, 4.195, 19.114], [4.615, 0.688, 21.631], [7.201, 9.438, 22.738], [5.727, 5.94, 21.345], [1.154, 5.543, 15.443], [9.475, 9.259, 17.32], [2.924, 0.403, 12.922], [6.811, 9.63, 11.238], [5.26, 0.302, 14.105], [4.499, 5.865, 17.622], [3.248, 1.422, 15.36], [9.611, 6.121, 17.747], [4.663, 8.72, 13.821], [8.623, 5.954, 16.021], [8.517, 7.693, 15.373], [8.407, -0.063, 15.2], [9.954, 0.444, 14.361], [5.778, 5.726, 14.688], [2.019, 7.62, 13.094], [8.381, 7.493, 12.948], [6.852, 2.28, 17.472], [5.48, 7.347, 15.511], [1.846, 2.507, 15.516], [5.846, 4.238, 15.667]]}, "run_times": ["melt and quench of 2 cells with the learned potential PET-MAD, 64 runs (164 atoms): 3,142 to 5,667 s each on 4 vCPUs (AMD EPYC).", "r²SCAN relaxation in VASP, 128 runs (164 atoms): 1,102 to 7,473 s each on 16 vCPUs (AMD EPYC, Intel Xeon).", "HSE06 single point in VASP, 4 runs (164 atoms): 1,458 to 1,995 s each on 16 vCPUs (AMD EPYC, Intel Xeon)."]}